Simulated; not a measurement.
{"formula": "MgFeV(P2O7)2", "space_group": "P1", "property": "Bader charges", "method": {"name": "r²SCAN+U (U = 2.5 eV on Fe and 1 eV on V), with Bader's analysis of the density", "program": "our DFT code", "known_error": "In our tests on over 100 crystals, our DFT code's and VASP's mean charges of an element differed by 0.01 e in the median, and by about 0.3 e at most, in perchlorates, where our DFT code's match a calculation with all the electrons."}, "notes": ["Sites are numbered by element in the order of the structure's list, and are given only where an element's atoms differ by 0.05 e or more.", "A Bader charge is not an oxidation state: in a salt it's usually smaller, and in an alloy it also counts how the atoms share the space.", "Our own script averages the atoms' charges, and gives any maximum of the density on a bond between two like atoms of a non-metal or metalloid to those atoms.", "The remaining notes are on the crystal's structure and ground state.", "In our tests on oxides, the gap in r²SCAN with a U missed measured ones by 0.5 eV on average, and was about as often too wide as too narrow.", "r²SCAN+U can choose the wrong magnetic order, or give one to a crystal that really has none."], "values": {"mean_charges_e": {"Mg": 1.78, "Fe": 2.06, "V": 2.07, "P": 3.89, "O": -1.53}, "charges_of_unlike_sites_e": {"O1": -1.48, "O2": -1.56, "O3": -1.59, "O4": -1.6, "O5": -1.49, "O6": -1.48, "O7": -1.61, "O8": -1.57, "O9": -1.5, "O10": -1.47, "O11": -1.52, "O12": -1.48, "O13": -1.57, "O14": -1.57}, "mean_basin_volumes_Å3": {"Mg": 5.4, "Fe": 7.7, "V": 8.2, "P": 2.8, "O": 15.9}}, "structure": {"cell": {"a": 4.885, "b": 6.869, "c": 8.221, "alpha": 90.1, "beta": 88.61, "gamma": 70.92}, "sites": [["Mg", "1a", -0.0029, -0.0074, 0.008], ["Fe", "1a", 1.0106, 0.9633, 0.62], ["V", "1a", 0.5788, 0.4294, 0.1441], ["P", "1a", 0.0273, 0.6087, 0.9163], ["P", "1a", 0.186, 0.1787, 0.3214], ["P", "1a", 0.4156, 0.2078, 0.8171], ["P", "1a", 0.5956, 0.7805, 0.4143], ["O", "1a", 0.0677, 0.1872, 0.4927], ["O", "1a", 0.1993, 0.6616, 0.0549], ["O", "1a", 0.2014, 0.0881, 0.8295], ["O", "1a", 0.2373, 0.4464, 0.794], ["O", "1a", 0.3311, 0.3364, 0.2885], ["O", "1a", 0.4051, 0.7868, 0.5632], ["O", "1a", 0.4187, 0.9542, 0.2873], ["O", "1a", 0.5719, 0.1964, 0.9801], ["O", "1a", 0.6193, 0.1539, 0.6735], ["O", "1a", 0.6688, 0.5848, 0.3136], ["O", "1a", 0.7928, 0.5265, 0.9728], ["O", "1a", 0.8701, 0.8267, 0.4516], ["O", "1a", 0.9178, 0.8097, 0.8217], ["O", "1a", 0.9593, 0.1836, 0.1924]], "relaxed_in": "r²SCAN+U (U = 2.5 eV on Fe and 1 eV on V)", "starting_structure": "a calculated one from the Materials Project"}, "ground_state": {"method": "r²SCAN+U", "program": "our DFT code", "energy_above_hull_meV_per_atom": 26, "magnetic_order": "antiferromagnetic"}, "notes_on_the_results": {"notes": ["The basins leave out 2% of the cell, where the density is under 0.001 electrons per bohr³."]}, "run_times": {"this_property": ["Our DFT code, r²SCAN+U single point with Bader charges (42 atoms, 80 k-points, spin-polarised): 2.4 min on 16 vCPUs (AMD EPYC)."]}}